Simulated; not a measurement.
{"title": "Selective deposition: a molecule's loss from a full layer of pyridine on bare Cu(111), by H₂O [water]", "notation": "A star marks what is bound to the surface. Where an atom or a bond is called the face's, it may be the layer's.", "scope": "Only a few sorts of loss were searched, and “the by-product” is whatever leaves the layer. The co-reactant has to react within the layer. Any that splits elsewhere on the metal and diffuses in is left out. No other isomer of what leaves was searched.", "series": [{"series": "Selective deposition: a molecule's loss from a layer of pyridine on each surface, by H₂O [water]", "what_changes": "the surface"}, {"series": "Selective deposition: a molecule's loss from a layer of each inhibitor on bare Cu(111), by H₂O [water]", "what_changes": "the inhibitor"}, {"series": "Selective deposition: a molecule's loss from a layer of pyridine on bare Cu(111), by each co-reactant", "what_changes": "the co-reactant"}], "method": {"slab": "The slab was cut from the bulk crystal, with 4 atomic layers. The lowest 2 are held at the bulk's places. Its pattern was then repeated in a wider cell. It carries a layer of C₅H₄N from pyridine, held by N–Cu and C–Cu bonds (pyridine → C₅H₄N* + ½ H₂), with 7 in the cell, or 4.7 per nm². Learned potentials proposed that packing, and it's full by our own criterion. For each sort of loss up to three molecules were tried, from the half that the potential finds better held (or the nearest pairs, for a disulfide), and the easiest is given. A weaker one may go sooner, and the last ones later. For this record DFT relaxed all but the 54 held atoms of the slab's 178 (Cu₁₀₈C₃₅H₂₈N₇), in a periodic cell of 13.08 by 13.08 Å at 120° (1.48 nm²) that is 27.5 Å high.", "dft": "Plane-wave PAW DFT, with a cutoff of 540 eV (around which the plane waves fade out), a 2×2 mesh of k-points shifted from Γ by 0.5 and 0.5 of a step, Gaussian smearing of 0.2 eV and a dipole correction. Each gas is one molecule in a box, at the same cutoff. Structures were converged on r²SCAN+rVV10's own forces, to 0.03 eV/Å unless a doubt says otherwise, by our optimiser, in which a learned potential only chooses the next point. Each energy is then a single point with a search for lower electronic states, magnetic ones included. The values in optB88-vdW, rev-vdW-DF2 and RPBE are such single points on r²SCAN+rVV10's structures, and not those methods' own minima or saddles. RPBE has no dispersion term, so can put a state that dispersion binds, as it does a large adsorbed molecule, far too high.", "search_for_poses": "The bound state is the lowest unreacted one that the searches for reactions met, so only places near the reacting sites were tried.", "search_for_reactions": "The sorts of reaction were chosen by rule, from the molecule's groups and the face's sites. Each was searched with the potential PET-MAD (PET-MAD-S 1.6, learned from r²SCAN without spin), with D3(BJ) added, from many docked starts at a few sites of each kind, by climbing from half-made bonds and by driving them. DFT followed the likeliest paths of the likeliest sorts, going by their tops and by how firmly their products are held. A product is its own path's, and a lower one may lie at another site. A saddle has a negative curvature in DFT, and was followed down on both sides. No barrier was searched for between the gas, the bound state and a path's own start. A lower path, or another reaction altogether, may exist.", "warnings": "The optimiser's points go through the program's interface for dynamics, which can warn of a trajectory's energy whenever the search jumps to an unrelated structure. A real change of electronic state at a given structure shows against its single point, and is then listed as a doubt.", "states": "All of these are r²SCAN+rVV10's, unless a key names another method. An atom's number is its place in the cell, and a bonded neighbour is any atom within about 1.3 times the sum of the covalent radii, which at a saddle can be a mere contact. Energies count from the surface before the step, with any arriving gas far away. An imaginary wavenumber is from DFT's curvature along a direction that the optimiser's model gave, so its size is a lower limit. Where a molecule has no bound empty level, its LUMO is a state of its box. The dipole is the whole cell's, and is positive where its positive end is on top. Lists of vibrations hold the other atoms still, and so can give a smaller imaginary one. Positions are those of the molecule and the atoms that hold it, with the vacuum along +z."}, "known_errors": ["This method's transition states missed our check against measurements: r²SCAN+rVV10 put 18 of 19, mostly of small molecules on silicon and metals, lower against the gas than experiments do, and was off by 0.38 eV on average (76% of their mean size, or 3.7 decades in a rate at 250 °C), and rev-vdW-DF2 by 0.30 eV (59%). A second check judged r²SCAN+rVV10's mean errors by pass marks that we fixed beforehand. Its measurements are mostly of small molecules, and its desorptions mostly of weakly bound ones, near 200 K. The 55 free-energy barriers to desorption from metals were 22% off, mostly too high, which passes, but is no better than guessing one value for all (rev-vdW-DF2 was 30% off, mostly too low, and misses). Without Au and Ag r²SCAN+rVV10's error is 32%, which would miss. The 31 on bare oxides and graphite were 18% off, which passes (rev-vdW-DF2 was 29% off, and misses). The 20 prefactors of desorption were 1.5 decades off, mostly too high, which only just passes, but is no better than guessing one value for all. The 16 free-energy barriers to a first reaction on metals were 26% off, mostly too low, which misses (rev-vdW-DF2 was 26% off, mostly too low, and misses). The 14 free-energy barriers to a layer's decomposition on metals were 51% off, mostly too high, which misses, and is no better than guessing one value for all (rev-vdW-DF2 was 50% off, and misses). The worst was four times too high, in a perfect layer that left its fragments no free site, and 3 more layers gave no value. The 10 chances that a precursor reacts at a collision were 4.2 decades off, too high in 8, which misses, and is no better than guessing one value for all (rev-vdW-DF2 was 4.0 decades off, too high in 8, and misses). About half of those references are our estimates from the dose that saturates a face, whereas the calculation is for its best site. The 12 chances that H₂ or CH₄ reacts at a collision with a metal were 1.6 decades off, too high in 12, which passes (rev-vdW-DF2 was 1.0 decades off, too high in 10, and passes). The 43 full layers' densities were 27% off, which misses. On metals the outcome was right for 42 of 43 molecules that react on heating, and 18 of 27 that leave whole, which misses. Another 5 of its slowest cases hadn't ended. No rate was checked for a precursor of Mo, Ru or Hf, on a native oxide, or for any precursor on a layer.", "Outside the rates, energies are electronic ones, extrapolated to no smearing, with no zero-point, thermal or entropy terms and no spin–orbit coupling. They hold for this slab and coverage, and the slab's size wasn't varied for this case.", "The layer is one small, perfect patch, and its neighbours' rearranging adds noise to every energy. A molecule beside a gap, a step or an earlier loss may go much sooner. One that has made further bonds to the face or to its neighbours, which this layer leaves out, may go much later.", "These are calculated steps on ideal slabs, and no forecast of whether or where a film grows, even where the methods agree. A rule that we built on such steps called 22 of 50 published cases of selective deposition rightly (44%), where always saying “no selectivity” gets 25."], "binding": {"value": {"quantity": "adsorption energy, which is negative where it binds. With its sign turned it's the barrier to desorption, if none lies in the way of adsorption", "eV": {"r²SCAN+rVV10": -0.36, "optB88-vdW": -0.32, "rev-vdW-DF2": -0.27, "RPBE": 0.12}, "agreement": "The slab's 3 methods with dispersion agree on the sign, and span 0.09 eV, or 25% of r²SCAN+rVV10's value. RPBE, without dispersion, has the opposite sign to r²SCAN+rVV10."}, "held_by": "no bond or hydrogen bond, going by distances", "shortest_distances_Å": {"its H to the face's C": 2.37}, "states": {"the surface alone": {"bonded_neighbours_Å": {"C129": "H135 1.09, C130 1.39, C134 1.39", "C134": "H138 1.08, C133 1.39, C129 1.39"}, "bader_charges_e": {"C129": -0.03, "C134": -0.03}, "work_function_eV": 2.27, "dipole_e_Å": 2.18}, "the free molecule": {"bonded_neighbours_Å": {"O179": "H180 0.96, H181 0.96", "H181": "O179 0.96"}, "bader_charges_e": {"O179": -1.13, "H181": 0.57}, "homo_lumo_gap_eV": {"r²SCAN+rVV10": 7.22}}, "the bound molecule": {"bonded_neighbours_Å": {"C129": "H135 1.09, C130 1.39, C134 1.39", "C134": "H138 1.08, C133 1.39, C129 1.39", "O179": "H180 0.96, H181 0.97", "H181": "O179 0.97"}, "bader_charges_e": {"C129": -0.04, "C134": -0.05, "O179": -1.17, "H181": 0.58, "sum over the atoms from the gas": -0.03}, "work_function_eV": 2.57, "dipole_e_Å": 1.94}}, "vibrations": {"method": "r²SCAN+rVV10, harmonic, with imaginary wavenumbers written as negative", "moving_atoms": "H2O", "zero_point_energy_less_the_reactants_eV": 0.06, "wavenumbers_per_cm": [3817, 3711, 1632, 375, 331, 224, 127, 113, 79]}, "positions_Å": "C129 -0.68 -0.47 16.34; C130 -0.71 0.13 15.10; C133 -0.94 -2.58 15.26; C134 -0.78 -1.86 16.43; H135 -0.55 0.13 17.24; H138 -0.72 -2.38 17.39; O179 2.32 -1.27 17.38; H180 2.91 -0.79 16.78; H181 1.48 -1.30 16.90"}, "reactions": [{"sort": "the group's replacement by the co-reactant", "equation": "C₅H₄N* + H₂O → pyridine + OH*", "reacting_bonds": {"where_the_path's_search_began": "at a Cu atom bonded to nine Cu, for the third molecule that was tried", "bonds_to_form": ["H180–C171"], "bonds_to_break": ["O179–H180"], "pairs_that_the_search_drew_together": ["O179–Cu91"], "bonds_free_to_break_or_stay": ["C171–Cu86", "C171–Cu87", "N172–Cu84"]}, "outcome": "One saddle was found on the path.", "doubts": ["Some of these results are doubtful; see the notes after them."], "values": [{"quantity": "barrier, from the bound molecule to the highest saddle", "eV": {"r²SCAN+rVV10": 1.02, "optB88-vdW": 0.99, "rev-vdW-DF2": 1.02, "RPBE": 1.29}, "agreement": "The slab's 3 methods with dispersion span 0.03 eV, or 3% of r²SCAN+rVV10's value."}, {"quantity": "energy of the highest saddle, from the reactants apart", "eV": {"r²SCAN+rVV10": 0.66, "optB88-vdW": 0.67, "rev-vdW-DF2": 0.75, "RPBE": 1.41}, "agreement": "The slab's 3 methods with dispersion agree on the sign, and span 0.09 eV, or 14% of r²SCAN+rVV10's value. RPBE, without dispersion, has the same sign as r²SCAN+rVV10."}, {"quantity": "reaction energy with all the products on the surface, from the reactants apart", "eV": {"r²SCAN+rVV10": -0.53, "optB88-vdW": -0.54, "rev-vdW-DF2": -0.39, "RPBE": 0.14}, "agreement": "The slab's 3 methods with dispersion agree on the sign, and span 0.15 eV, or 28% of r²SCAN+rVV10's value. RPBE, without dispersion, has the opposite sign to r²SCAN+rVV10."}, {"quantity": "reaction energy with the by-product in the gas, from the reactants apart", "eV": {"r²SCAN+rVV10": 0.17, "optB88-vdW": 0.19, "rev-vdW-DF2": 0.15, "RPBE": -1.06}, "agreement": "The slab's 3 methods with dispersion agree on the sign, and span 0.04 eV, or 24% of r²SCAN+rVV10's value. RPBE, without dispersion, has the opposite sign to r²SCAN+rVV10."}, {"quantity": "desorption energy of the by-product, which includes the surface's relaxation afterwards, with no barrier searched for", "eV": {"r²SCAN+rVV10": 0.69, "optB88-vdW": 0.74, "rev-vdW-DF2": 0.54, "RPBE": -1.19}, "agreement": "The slab's 3 methods with dispersion agree on the sign, and span 0.20 eV, or 29% of r²SCAN+rVV10's value. RPBE, without dispersion, has the opposite sign to r²SCAN+rVV10."}], "states": [{"state": "the path's start", "is": "a minimum", "energy_eV": 0.13, "lengths_Å": {"H180–C171": 2.51, "O179–H180": 0.97, "O179–Cu91": 2.42, "C171–Cu86": 2.88, "C171–Cu87": 1.94, "N172–Cu84": 2.01}}, {"state": "the saddle", "is": "a saddle", "energy_eV": 0.66, "lengths_Å": {"H180–C171": 1.43, "O179–H180": 1.17, "O179–Cu91": 2.01, "C171–Cu86": 3.15, "C171–Cu87": 2.46, "N172–Cu84": 2.01}, "angles_deg": {"O179–H180–C171": 161, "Cu86–C171–H180": 55, "Cu87–C171–H180": 66}, "imaginary_wavenumber_per_cm": 899, "bonded_neighbours_Å": {"Cu84": "N172 2.01, 9 Cu at 2.49 to 2.59", "Cu86": "9 Cu at 2.39 to 2.55", "Cu87": "9 Cu at 2.51 to 2.64", "Cu91": "O179 2.01, 9 Cu at 2.47 to 2.64", "C171": "N172 1.36, C170 1.40", "N172": "C173 1.34, C171 1.36, Cu84 2.01", "O179": "H181 0.97, H180 1.17, Cu91 2.01", "H180": "O179 1.17"}, "bader_charges_e": {"Cu84": 0.18, "Cu86": 0.04, "Cu87": 0.1, "Cu91": 0.2, "C171": 0.23, "N172": -1.29, "O179": -1.17, "H180": 0.49}, "work_function_eV": 2.32, "dipole_e_Å": 2.14}, {"state": "the path's end", "is": "a minimum", "energy_eV": -0.53, "lengths_Å": {"H180–C171": 1.09, "O179–H180": 2.66, "O179–Cu91": 2.01, "C171–Cu86": 3.31, "C171–Cu87": 3.21, "N172–Cu84": 2.13}, "bonded_neighbours_Å": {"Cu84": "N172 2.13, 9 Cu at 2.49 to 2.68", "Cu86": "9 Cu at 2.38 to 2.56", "Cu87": "9 Cu at 2.42 to 2.61", "Cu91": "O179 2.01, 9 Cu at 2.45 to 2.61", "C171": "H180 1.09, N172 1.34, C170 1.38", "N172": "C173 1.34, C171 1.34, Cu84 2.13", "O179": "H181 0.97, Cu91 2.01, Cu90 2.04", "H180": "C171 1.09"}, "bader_charges_e": {"Cu84": 0.17, "Cu86": 0.0, "Cu87": -0.02, "Cu91": 0.21, "C171": 0.53, "N172": -1.27, "O179": -1.19, "H180": 0.06}, "work_function_eV": 2.19, "dipole_e_Å": 2.25, "other_bonds_since_the_reactants": "Cu90–O179 formed"}, {"state": "the surface after the step", "is": "a minimum", "lengths_Å": {"O179–Cu91": 2.01}, "bonded_neighbours_Å": {"Cu84": "9 Cu at 2.45 to 2.52", "Cu86": "9 Cu at 2.43 to 2.55", "Cu87": "9 Cu at 2.43 to 2.60", "Cu91": "O179 2.01, 9 Cu at 2.43 to 2.63", "O179": "H181 0.97, Cu91 2.01, Cu90 2.05, Cu95 2.13"}, "bader_charges_e": {"Cu84": -0.05, "Cu86": 0.0, "Cu87": -0.02, "Cu91": 0.2, "O179": -1.21}, "work_function_eV": 2.42, "dipole_e_Å": 2.07, "other_bonds_since_the_reactants": "Cu90–O179 and Cu95–O179 formed"}, {"state": "the leaving gas", "is": "a molecule of C₅H₅N", "lengths_Å": {"H180–C171": 1.09}, "bonded_neighbours_Å": {"C171": "H180 1.09, N172 1.33, C170 1.39", "N172": "C171 1.33, C173 1.33", "H180": "C171 1.09"}, "bader_charges_e": {"C171": 0.58, "N172": -1.24, "H180": 0.03}, "homo_lumo_gap_eV": {"r²SCAN+rVV10": 4.56}}], "vibrations_at_its_top": {"method": "r²SCAN+rVV10, harmonic, with imaginary wavenumbers written as negative", "moving_atoms": "C5H6NO", "zero_point_energy_less_the_reactants_eV": -0.02, "wavenumbers_per_cm": [3701, 3177, 3167, 3150, 3128, 1595, 1573, 1492, 1471, 1437, 1384, 1282, 1247, 1166, 1091, 1089, 1056, 1015, 1002, 981, 905, 765, 759, 686, 660, 648, 565, 534, 403, 373, 362, 202, 178, 162, 148, 127, 99, 77, -900]}, "positions_Å": {"the saddle": "Cu84 0.76 3.79 12.26; Cu86 0.69 1.28 12.02; Cu87 2.92 2.45 12.24; Cu91 2.85 -0.06 12.14; C169 1.85 3.24 16.88; C170 2.38 2.41 15.90; C171 2.07 2.57 14.54; N172 1.25 3.60 14.19; C173 0.81 4.46 15.13; C174 1.05 4.30 16.48; H175 2.06 3.07 17.93; H176 3.02 1.58 16.18; H177 0.23 5.30 14.75; H178 0.64 5.01 17.18; O179 2.45 0.08 14.10; H180 2.30 1.24 14.09; H181 1.58 -0.27 14.34", "the surface after the step": "Cu84 0.74 3.79 12.10; Cu86 0.71 1.34 12.07; Cu87 2.87 2.51 12.07; Cu90 0.71 -1.21 12.18; Cu91 2.89 0.08 12.15; Cu95 2.89 -2.55 12.13; O179 2.20 -1.15 13.58; H181 1.84 -0.84 14.41"}, "notes_on_the_results": {"doubts": ["The path's start lies 0.49 eV above the adsorbed complex. No path up to it was converged, so a higher saddle may lie there."]}}], "rates": {"about": "Rates are by transition-state theory, from each named method's energies on r²SCAN+rVV10's structures, with a value for each temperature. The spread is the range of the methods' logarithms. rev-vdW-DF2 and optB88-vdW are close kin, so their agreement shows little. Gases are ideal, with their translation, rigid rotation, symmetry number and spin. Calculated vibrations are r²SCAN+rVV10's harmonic ones, of the whole molecule and of the surface's light atoms that it engages. A small imaginary one counts as real, and any under 50 cm⁻¹ is raised to that. Every site is taken to cover 0.2 nm², to match the calculated one, to ignore its neighbours and to trap each molecule that strikes it while it's empty. Desorption follows from that by detailed balance. “At once” marks a constant over kT/h, about 10¹³ s⁻¹, where this theory fails and no spread is given. A reaction's rate is how fast an unreacted site is converted for good, if that were its only reaction. A layer's group that leaves as a molecule counts as lost only once it's in the gas. The rate includes the wait for a molecule, so it can't exceed the collisions, and methods that all reach that limit may still differ on the barrier. Tunnelling, other conformers and a weakly bound molecule's free gliding are left out, so the spread isn't the whole error. These are single steps on an ideal face, and not rates of growth.", "celsius": [150, 250, 350, 450], "gas_pressure_Pa": 10, "log10_collisions_with_a_site_per_second": [4.8, 4.7, 4.7, 4.7], "the_whole_molecule": {"vibrations": "calculated", "entropy_of_adsorption_J_per_mol_K_at_250_C_and_1_bar": -121, "desorption": {"log10_prefactor_per_second_at_250_C": 14.8, "arrhenius_activation_energy_eV_at_250_C": {"r²SCAN+rVV10": 0.25, "optB88-vdW": 0.21}, "log10_rate_constant_per_second": {"r²SCAN+rVV10": [11.8, 12.4, 12.8, 13.0], "rev-vdW-DF2": [12.9, "at once", "at once", "at once"], "optB88-vdW": [12.4, 12.8, "at once", "at once"], "spread": [1.1, null, null, null]}}, "log10_share_of_sites_taken_if_it_did_not_react": {"r²SCAN+rVV10": [-7.0, -7.7, -8.1, -8.4], "rev-vdW-DF2": [-8.1, -8.6, -8.8, -9.0], "optB88-vdW": [-7.6, -8.1, -8.5, -8.7], "spread": [1.1, 0.9, 0.7, 0.6]}}, "reactions": [{"equation": "C₅H₄N* + H₂O → pyridine + OH*", "vibrations": "calculated", "over_its_transition_state_from_the_bound_molecule": {"log10_prefactor_per_second_at_250_C": 11.2, "arrhenius_activation_energy_eV_at_250_C": {"r²SCAN+rVV10": 0.9, "rev-vdW-DF2": 0.9, "optB88-vdW": 0.87}, "log10_rate_constant_per_second": {"r²SCAN+rVV10": [0.5, 2.5, 3.9, 4.9], "rev-vdW-DF2": [0.5, 2.6, 3.9, 4.9], "optB88-vdW": [0.8, 2.8, 4.1, 5.1], "spread": [0.3, 0.3, 0.2, 0.2]}}, "log10_reverse_rate_constant_per_second": {"r²SCAN+rVV10": [-0.2, 2.2, 3.9, 5.1], "rev-vdW-DF2": [0.3, 2.7, 4.2, 5.4], "optB88-vdW": [-0.6, 1.9, 3.6, 4.8], "spread": [0.9, 0.8, 0.6, 0.6]}, "desorption_of_its_by_product": {"log10_prefactor_per_second_at_250_C": 17.3, "arrhenius_activation_energy_eV_at_250_C": {"r²SCAN+rVV10": 0.58, "optB88-vdW": 0.63}, "log10_rate_constant_per_second": {"r²SCAN+rVV10": [10.3, 11.7, 12.6, 13.2], "rev-vdW-DF2": [12.2, "at once", "at once", "at once"], "optB88-vdW": [9.8, 11.3, 12.2, 12.9], "spread": [2.4, null, null, null]}}, "log10_chance_that_a_colliding_molecule_reacts_before_it_leaves": {"r²SCAN+rVV10": [-11.3, -9.9, -8.9, -8.1], "rev-vdW-DF2": [-12.4, -10.8, -9.6, -8.7], "optB88-vdW": [-11.5, -10.0, -9.0, -8.2], "spread": [1.1, 0.9, 0.7, 0.6]}, "log10_rate_per_site_per_second": {"r²SCAN+rVV10": [-6.6, -5.2, -4.2, -3.5], "rev-vdW-DF2": [-7.6, -6.0, -4.9, -4.1], "optB88-vdW": [-6.8, -5.3, -4.3, -3.6], "spread": [1.0, 0.8, 0.7, 0.6]}}]}, "run_times": ["r²SCAN+rVV10 relaxation, with the learned potential PET-MAD choosing the steps, 5 runs (170 to 181 atoms): 252 to 836 s each on 16 vCPUs (AMD EPYC, Intel Xeon).", "r²SCAN+rVV10 single point, with a search for lower electronic states, 8 runs (170 to 181 atoms): 1,509 to 2,737 s each on 16 vCPUs (AMD EPYC, Intel Xeon).", "r²SCAN+rVV10 relaxation of a molecule in the DFT code, with the learned potential PET-MAD choosing the steps, 2 runs (3 to 11 atoms): 14 to 38 s each on 8 vCPUs (AMD EPYC).", "r²SCAN+rVV10 single point of a molecule in the DFT code, with a search for lower electronic states, 2 runs (3 to 11 atoms): 15 to 63 s each on 8 vCPUs (AMD EPYC).", "search for the step's paths with the learned potential PET-MAD and D3(BJ) (181 atoms): 7,353 s on 32 vCPUs (AMD EPYC).", "r²SCAN+rVV10 search for saddles and their ends in the DFT code, with the learned potential PET-MAD choosing the steps (181 atoms): 4,221 s on 16 vCPUs (AMD EPYC).", "anneals by molecular dynamics, and relaxations with a learned potential, and not DFT (170 atoms): 66 s on one shared H100.", "rev-vdW-DF2 single point of a molecule in the DFT code, with a search for lower electronic states, 2 runs (3 to 11 atoms): 9 to 27 s each on 8 vCPUs (AMD EPYC).", "optB88-vdW single point of a molecule in the DFT code, with a search for lower electronic states, 2 runs (3 to 11 atoms): 16 to 23 s each on 8 vCPUs (AMD EPYC).", "RPBE single point of a molecule in the DFT code, with a search for lower electronic states, 2 runs (3 to 11 atoms): 6 to 57 s each on 8 vCPUs (AMD EPYC, Intel Xeon).", "rev-vdW-DF2 single point, with a search for lower electronic states (178 atoms): 1,701 s on 16 vCPUs (Intel Xeon).", "optB88-vdW single point, with a search for lower electronic states (178 atoms): 813 s on 16 vCPUs (AMD EPYC).", "RPBE single point, with a search for lower electronic states (178 atoms): 960 s on 16 vCPUs (AMD EPYC).", "rev-vdW-DF2 single points on 4 structures in the DFT code, with a search for lower electronic states (181 atoms): 3,670 s on 16 vCPUs (AMD EPYC).", "optB88-vdW single points on 4 structures in the DFT code, with a search for lower electronic states (181 atoms): 3,876 s on 16 vCPUs (AMD EPYC).", "RPBE single points on 4 structures in the DFT code, with a search for lower electronic states (181 atoms): 3,937 s on 16 vCPUs (AMD EPYC).", "r²SCAN+rVV10 force constants by finite differences in the DFT code, 6 runs (170 to 181 atoms): 1,191 to 6,806 s each on 16 vCPUs (AMD EPYC, Intel Xeon).", "r²SCAN+rVV10 force constants by finite differences in the DFT code, 2 runs (3 to 11 atoms): 57 to 559 s each on 8 vCPUs (AMD EPYC)."]}